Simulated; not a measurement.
{"formula": "CuV2S4", "space_group": "Fd-3m", "property": "relaxed structure and ground state", "method": {"name": "MS2", "program": "VASP 6.6.1", "in_general": "The crystal is relaxed with density functional theory in VASP, a plane-wave PAW code, using MS2, a meta-GGA functional, with spin. DFT starts from a learned potential's guess (PET-MAD or PET-OMat) where that lies near the starting structure, and from the starting structure too where the guess goes far. A few collinear magnetic orders are tried wherever a moment survives, and the relaxation keeps the starting symmetry unless such an order lowers it. All this is at 0 K, for perfectly ordered crystals, without zero-point energy, spin–orbit coupling, a Hubbard U or long-range dispersion forces. VASP gives the energies, forces and stresses, and our own optimiser moves the atoms and the cell, with the stress corrected for the finite cutoff. In our tests, runs on one structure settled in states up to 0.17 eV per atom apart, and volumes were up to 8% too small.", "caveats": ["The ground state's runs didn't search the filling of the open d or f shell, so a state of lower energy, perhaps with a gap, may have been missed.", "In our tests on magnetic metals, MS2's runs in VASP on one structure settled in states up to 0.17 eV per atom apart."]}, "values": {"volume_Å3_per_atom": 17.21, "density_g_per_cm3": 4.05, "formation_energy_eV_per_atom": -0.898, "band_gap_eV": 0.0, "magnetic_order": "ferrimagnetic", "net_spin_moment_μB_per_formula_unit": 1.91, "largest_atomic_spin_moment_μB": 1.48}, "structure": {"origin_choice": 2, "cell": {"a": 9.878}, "sites": [["Cu", "8a", 0.125, 0.125, 0.125], ["V", "16d", 0.5, 0.5, 0.5], ["S", "32e", 0.2558, 0.2558, 0.2558]], "relaxed_in": "MS2", "starting_structure": "a calculated one from the Materials Project", "before_relaxation": {"space_group": "Fd-3m", "origin_choice": 2, "cell": {"a": 9.872}, "sites": [["Cu", "8a", 0.125, 0.125, 0.125], ["V", "16d", 0.5, 0.5, 0.5], ["S", "32e", 0.2561, 0.2561, 0.2561]]}}, "notes_on_the_results": {"notes": ["Relaxed CuV₂S₄: space group Fd-3m, 14 atoms in the primitive cell, 17.21 Å³ per atom, 4.05 g/cm³", "Neighbours: Cu has 4 S at 2.24 Å [CuS₄ tetrahedron]. V has 6 S at 2.41 Å [VS₆ octahedron]. S has 1 Cu at 2.24 Å and 3 V at 2.41 Å. The shortest V–V distance is 3.49 Å.", "Formation energy: −0.898 eV per atom, from fcc Cu (space group Fm-3m), bcc V (space group Im-3m) and orthorhombic S₈ (space group Fddd).", "Magnetism: ferrimagnetic, with a net moment of 1.91 μB per formula unit (μ₀M = 0.185 T). Spins are opposed in half of the V–V pairs at 3.49 Å. The moments within atomic spheres, whose radii are about 0.4 of each atom's shortest bond and so grow with it, are Cu −0.04; V 1.48 and −1.01; S −0.02 and −0.05 μB.", "This is the lowest state found from seven collinear starts. On the structure relaxed from parallel spins, rougher runs with fewer k-points give the states these energies in meV per V, by the share of V–V pairs that are opposed: this order (half at 3.49 Å and half at 6.04 Å), −3.9; parallel, 0; 2/3 at 3.49 Å and 2/3 at 6.04 Å, +0.2; 1/4 at 3.49 Å and half at 6.04 Å, +18.1. With each relaxed and with the full k-points, this state lies 10.2 meV per V below parallel spins. The list leaves out further states, from +22 up.", "The V ions lie on a symmetry axis with their d level partly filled, and no run started from a Jahn–Teller distortion that alternates from ion to ion. So MS2 could have missed a gap that needs such a distortion, or an order of the orbitals or charges.", "This order strains the crystal by up to 0.9% and shifts atoms by up to 0.03 Å, which is averaged out in the structure above. Before that averaging, 3/4 of V has 6 S (2 at 2.41 and 4 at 2.43 Å) and 1/4 has 6 S at 2.39 Å.", "Band gap (MS2): none, as the valence and conduction bands overlap, by at least 0.26 eV. The density of states at the Fermi level, averaged over about 0.1 eV, is 0.29 per eV per atom. Its spin polarisation is 35%, in favour of the majority spin. It isn't a half-metal: the majority spin has a gap of 0.16 eV, but the Fermi level lies 0.26 eV below it."], "on_the_method": {"caveats": ["Its ground state is ferrimagnetic by opposed spins, unequal in size or number, on sites that are all alike in the starting structure."]}}, "run_times": {"this_calculation": ["VASP, MS2 single point, 4 runs (14 atoms, light settings): from 5.7 min (5×5×5 k-mesh) to 12 min (128 k-points, spin-polarised) on 4 vCPUs, summing to 35 min.", "VASP, MS2 single point, 9 runs (spin-polarised): from 6.5 min (14 atoms, 6×6×6 k-mesh) to 62 min (28 atoms, 64 k-points, light settings) on 16 vCPUs, summing to 2.9 h.", "The learned potential PET-OMat, finite-difference Hessian to precondition DFT's relaxation, 3 runs (14 atoms): 9 to 11 s each on 4 vCPUs (AMD EPYC), summing to 31 s.", "VASP, MS2 relaxation, 3 runs (14 atoms, 5×5×5 k-mesh, spin-polarised): from 14 min to 66 min (both of those: 3 steps) on 16 vCPUs (AMD EPYC), summing to 2.3 h.", "VASP, MS2 single point with band energies (14 atoms, 6×6×6 k-mesh, bands at 281 k-points, spin-polarised): 60 min on 16 vCPUs (Intel Xeon).", "Together these used 102 vCPU-hours."]}}